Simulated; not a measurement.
{"compound": "Ca(C9H18N)2(tmeda)", "formula": "C24H52CaN4", "g_per_mol": 436.8, "ligands_with_charges_guessed_from_their_bond_lengths": {"C9H18N": "CC1(C)CCCC(C)(C)[N-]1, bound by 1 N", "tmeda": "CN(C)CCN(C)C, bound by 2 N"}, "crystal": "The start is a measured structure (at 183 K, Matthias Westerhausen et al., 2009, doi:10.1021/ic801857m; COD 4301150). As it's used here, it's in C2/c and is made of molecules, with 2 C24H52CaN4 in a primitive cell.", "method": "Plane-wave PAW DFT in VASP 6.6.1, at 520 eV, without spin–orbit coupling. rev-vdW-DF2 relaxed the crystal, with its cell and in its starting symmetry unless a mode at Γ proved clearly unstable, and the free molecule. r²SCAN-D4, r²SCAN+rVV10 and, in all but the dearest crystals, PBE0-D4 are single points on those structures. The compound is taken to stay this crystal and to evaporate whole: melting, other crystal forms, the loss of a ligand and decomposition weren't calculated, so a value doesn't show that it can be sublimed. Each molecule is in a cube that keeps it over 9 Å from its images, with a dipole correction. The crystal's k-mesh is 2×2×1 for its energies, in a primitive cell of 10.2×10.2×15.4 Å, and repeats over at least 10.5 Å for its relaxation. PBE0's exact exchange is cut off at 7 Å in both phases. No larger or smaller molecule was tried in the vapour. Its vibrations weren't calculated, so it has no vapour pressure, and the crystal's stability is untested.", "known_errors": ["In a check against measurements, rev-vdW-DF2 met our marks for enthalpies and temperatures, but missed our mark for changes between like compounds. They're mostly halides, carbonyls, cyclopentadienyls and β-diketonates, with no amide or alkoxide. Some vibrations, single points and gases' shapes were redone after its first scores.", "On 69 measured crystals the enthalpy's mean error was 13% in rev-vdW-DF2, 13% in r²SCAN-D4, 19% in r²SCAN+rVV10 and 11% in PBE0-D4, with biases of +8%, +3%, +17% and +3%. Part of that is the measurements', as two of one compound differ by 13% on average, in the 39 that have several. In rev-vdW-DF2 the change between 92 like pairs was off by 14 kJ/mol (81% of its mean size), with the right sign in 40 of the 53 changes of 10 kJ/mol or more.", "On 29, the kelvins at which a measured pressure is reached were off by 8%, 12%, 8% and 12%, in that order of methods, and the pressures by a mean 1.0, 1.6, 1.0 and 1.7 powers of ten. For the 16 metal-organics, hypothetical packings included, log10 of the calculated pressure over the measured one averaged +1.2, +1.9, +0.1 and +2.4, and 9 M(acac)3's entropies of sublimation were 12 to 20% too high, which r²SCAN+rVV10's high enthalpies offset.", "Hypothetical packings were off by 24% in 25 enthalpies and 15% in 6 temperatures, in rev-vdW-DF2. The worst temperature, ZrBr4's, was off by -44%.", "A second DFT program, our DFT code, repeated 44 early crystals' static energies on the same structures. It differed by a mean 1.5% in r²SCAN+rVV10, but was always lower in rev-vdW-DF2: by 4 to 7% for compounds with carbon, and by up to 18% for halides.", "In small crystals, 680 eV (six tested) or finer grids (five) moved the static energies by 0.6% at most. Another 3 Å on the least vacuum and the mesh's least repeat (eleven) moved them by up to 0.3%, or 2% in SbI3. A larger cell for the vibrations moved six crystals' entropies by up to 1.6%, and their lowest optical modes by up to 7%, but in 39 whose first cell had forces of over 0.04 eV/Å it moved the entropy by up to 6%, and in 17 of those a low mode by 10 to 58%. ", "For a random 30 early molecules of over 35 atoms, a longer search of the gas's shapes, from another seed, gained at most 0.6 kJ/mol (0.3% of the static energy). "], "spin": {"net_unpaired_electrons": "0", "about": "No other spin of the crystal's own molecule was calculated."}, "sublimation": [{"change": "Ca(C9H18N)2(tmeda), crystal → Ca(C9H18N)2(tmeda), gas", "static_energy_kJ_per_mol": {"rev-vdW-DF2": 157.4, "r²SCAN-D4": 138.4, "r²SCAN+rVV10": 161.0, "PBE0-D4": 130.7, "range": "30.3 kJ/mol, 21% of their mean size"}, "enthalpy_at_298_K_kJ_per_mol_guessed_as_2RT_less": {"rev-vdW-DF2": 152.4, "r²SCAN-D4": 133.4, "r²SCAN+rVV10": 156.0, "PBE0-D4": 125.7, "range": "30.3 kJ/mol, 21% of their mean size"}}], "parts_of_the_first_static_energy_kJ_per_mol": {"parting_the_rigid_molecules_in_rev-vdW-DF2": 160.7, "their_relaxing_in_the_gas_in_rev-vdW-DF2": -3.3, "the_D4_term_of_r²SCAN-D4": 91.5, "the_D4_term_of_PBE0-D4": 137.8}, "in_rev-vdW-DF2": {"mean_bonds_Å": {"measured": {"Ca–N": 2.46}, "relaxed_crystal": {"Ca–N": 2.461}, "gas": {"Ca–N": 2.473}}, "crystal": {"density_g_per_cm3": 1.095, "short_contacts_between_molecules_Å": {"H···H": 2.23, "C···H": 2.83, "C···C": 3.84}, "space_group": "C2/c", "hall_symbol": "-C 2yc", "cell_Å_and_degrees": [17.6, 10.443, 15.389, 90.0, 110.54, 90.0], "fractional_sites": "Ca 0.5000 0.3933 0.2500; N 0.8846 0.0120 0.2061; N 0.4643 0.1865 0.1435; C 0.9326 0.0622 0.0817; C 0.3794 0.7411 0.1481; C 0.8457 0.8942 0.3173; C 0.8188 0.1262 0.3076; C 0.7173 0.0752 0.0950; C 0.7835 0.0712 0.0521; C 0.7373 0.9812 0.1762; C 0.8687 0.0954 0.1254; C 0.8227 0.0066 0.2489; C 0.3752 0.1774 0.1155; C 0.4857 0.1853 0.0592; C 0.5037 0.0757 0.2022; H 0.9265 0.9609 0.0590; H 0.4944 0.5793 0.1323; H 0.4254 0.6212 0.0201; H 0.4370 0.7562 0.2061; H 0.3303 0.7813 0.1684; H 0.3810 0.7963 0.0874; H 0.8026 0.8825 0.3543; H 0.9060 0.9112 0.3708; H 0.3472 0.3037 0.2808; H 0.7824 0.1061 0.3518; H 0.2920 0.7099 0.2647; H 0.3806 0.6528 0.3532; H 0.6576 0.0518 0.0421; H 0.7114 0.1734 0.1186; H 0.7706 0.1409 0.9946; H 0.7841 0.9748 0.0221; H 0.7366 0.8829 0.1490; H 0.6906 0.9845 0.2093; H 0.3525 0.0868 0.0775; H 0.3470 0.2592 0.0707; H 0.3562 0.1812 0.1761; H 0.4637 0.0965 0.0182; H 0.5519 0.1908 0.0778; H 0.4576 0.2675 0.0148; H 0.5681 0.0755 0.2086; H 0.4773 0.9846 0.1669"}, "gas": {"Ca(C9H18N)2(tmeda)": {"search": "The learned potential OrbMol-v2 relaxed 32 shaken starts, with any groups turned, and no other isomer tried. DFT relaxed the shape that it has in the crystal's start, and the potential's lowest. They ended within 0.3 kJ/mol.", "ligand_atoms_at_bonding_distance": "Ca has 4 N", "dipole_D": 8.02, "structure_Å": "Ca 0.029 0.207 -0.289; N 0.717 0.954 1.734; N -0.844 -1.875 -0.449; N 1.736 1.348 -2.014; N -1.328 1.619 -2.122; C 2.356 -0.760 1.303; C 1.405 -0.665 3.576; C -0.707 2.871 1.461; C -0.659 1.827 3.693; C -2.566 -0.760 0.817; C -1.912 -3.018 1.561; C 0.775 -2.374 -2.154; C 0.342 -4.131 -0.481; C 2.473 2.350 3.602; C -2.690 -3.924 -1.407; C 2.970 1.160 2.782; C 1.365 3.085 2.847; C -3.185 -2.719 -0.608; C -1.430 -3.555 -2.192; C 1.817 0.216 2.363; C 0.216 2.130 2.442; C -2.079 -2.125 0.299; C -0.331 -2.971 -1.270; C 2.283 2.493 -1.263; C 2.861 0.529 -2.496; C -1.859 0.591 -3.036; C -2.452 2.443 -1.648; C 0.953 1.809 -3.177; C -0.361 2.491 -2.818; H 2.708 -0.204 0.414; H 1.571 -1.482 1.002; H 3.210 -1.347 1.679; H 0.512 -1.255 3.314; H 1.168 -0.073 4.469; H 2.216 -1.362 3.851; H -1.104 3.805 1.892; H -1.572 2.235 1.199; H -0.156 3.129 0.540; H -1.190 2.735 4.030; H -0.070 1.460 4.543; H -1.407 1.057 3.447; H -2.746 -0.072 -0.030; H -1.819 -0.315 1.504; H -3.512 -0.844 1.377; H -1.052 -2.663 2.150; H -1.739 -4.074 1.312; H -2.813 -2.975 2.197; H 1.198 -3.119 -2.847; H 1.605 -2.001 -1.526; H 0.375 -1.539 -2.756; H 0.907 -4.793 -1.161; H -0.384 -4.757 0.053; H 1.041 -3.718 0.264; H 3.308 3.038 3.822; H 2.098 2.004 4.582; H -3.478 -4.277 -2.094; H -2.479 -4.769 -0.727; H 3.744 0.598 3.338; H 3.450 1.544 1.860; H 1.793 3.517 1.921; H 0.975 3.927 3.449; H -4.073 -2.988 -0.006; H -3.503 -1.932 -1.320; H -1.693 -2.784 -2.942; H -1.045 -4.432 -2.745; H 2.948 3.109 -1.907; H 2.850 2.126 -0.397; H 1.479 3.129 -0.874; H 3.533 1.119 -3.154; H 2.484 -0.335 -3.059; H 3.448 0.163 -1.642; H -2.374 1.059 -3.903; H -2.564 -0.052 -2.494; H -1.056 -0.057 -3.409; H -2.975 2.933 -2.495; H -2.087 3.219 -0.961; H -3.176 1.813 -1.113; H 0.763 0.934 -3.818; H 1.554 2.520 -3.787; H -0.171 3.361 -2.170; H -0.809 2.889 -3.756"}}}, "run_times": ["r²SCAN single point on a molecule, to choose its spin, in VASP (81 atoms): 45 s on 32 vCPUs (AMD EPYC).", "rev-vdW-DF2 relaxation of a crystal and its cell in VASP (162 atoms): 1,015 s on 16 vCPUs (AMD EPYC).", "single points on a crystal, up to r²SCAN+rVV10, in VASP (162 atoms): 676 s on 16 vCPUs (Intel Xeon).", "single points on a crystal, up to PBE0, in VASP (162 atoms): 3,680 s on 16 vCPUs (AMD EPYC).", "rev-vdW-DF2 single point on a molecule in its crystal's shape, in VASP (81 atoms): 122 s on 32 vCPUs (AMD EPYC).", "a search of a molecule's shapes, with the learned potential OrbMol-v2 (81 atoms): 350 s on 8 vCPUs (AMD EPYC).", "rev-vdW-DF2 relaxation of a molecule in VASP, 2 runs (81 atoms): 319 to 438 s each on 32 vCPUs (AMD EPYC, Intel Xeon).", "single points on a molecule, up to r²SCAN+rVV10, in VASP (81 atoms): 405 s on 32 vCPUs (Intel Xeon).", "single points on a molecule, up to PBE0, in VASP (81 atoms): 227 s on 32 vCPUs (Intel Xeon)."]}